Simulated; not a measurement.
{"formula": "Sc4ZrGa5", "space_group": "P4/mmm", "property": "a calculation that gave no result", "of": {"calculation": "magnetocrystalline anisotropy", "settings": {"functional": "r2SCAN", "self-consistent": false}}, "method": {"name": "magnetocrystalline anisotropy, for the crystal as relaxed in r²SCAN", "program": "dft"}, "caution": "The crystal's structure or ground state is in some doubt; see the notes after the results.", "structure": {"cell": {"a": 3.058, "c": 19.865}, "sites": [["Sc", "2g", 0, 0, 0.2007], ["Sc", "2g", 0, 0, 0.4001], ["Zr", "1a", 0, 0, 0], ["Ga", "1d", 0.5, 0.5, 0.5], ["Ga", "2h", 0.5, 0.5, 0.101], ["Ga", "2h", 0.5, 0.5, 0.3006]], "relaxed_in": "r²SCAN", "starting_structure": "a calculated one from the Alexandria database"}, "ground_state": {"method": "r²SCAN", "program": "dft", "energy_above_hull_meV_per_atom": 69, "magnetic_order": "antiferromagnetic", "kind_of_order_is_decided_in_this_method": false}, "notes_on_the_results": {"notes": ["The anisotropy is not settled, since the spins' response to spin–orbit coupling could not be solved.", "The remaining notes are on the crystal's structure and ground state.", "The magnetic order is undecided, since the lowest states are too close to rank with confidence. DFT often gives a metal weak moments that the real one lacks, so this one's may not be real."]}, "run_times": {"this_calculation": ["r²SCAN single point with force-theorem magnetic anisotropy, stopped by an error (10 atoms, 196 k-points, spin-polarised): 47 s on 16 vCPUs (AMD EPYC)."]}}